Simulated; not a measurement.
{"subject": "Diffusion of one Mn adatom at a close-packed step of Ni(100)", "series": ["Adatoms at a close-packed step of Ni(100), in which the adatom changes", "Mn adatoms at a close-packed step of metals' fcc (100) faces, in which the substrate's metal changes"], "substrate": "The cell has Ni₈₀ and one adatom, in 10.05 × 11.51 Å at 84°, and is 23.3 Å high. It was cut from the fcc crystal (a = 3.554 Å in RPBE), with close-packed rows along x, and its lowest 40 atoms are held. The slab is the vicinal (9 1 1) face, whose straight steps have no kinks and lie only four or five rows apart. In RPBE the slab's moments of over 0.3 μB are all parallel. The clean slab was relaxed in each semilocal method, also from one random shake, which found nothing lower by over 0.02 eV. No other reconstruction was tried, whatever the real face does.", "method": {"RPBE": "Plane-wave PAW in the DFT code, with a cutoff of 420 eV (the middle of a smooth one), 3 × 3 k-points centred on Γ, Gaussian smearing of 0.15 eV extrapolated to zero, and a dipole correction. Spin is collinear, with a free moment. Each site and saddle is converged to 0.03 eV/Å on DFT's own forces, and each saddle's DFT curvature along its path is negative or nearly zero, unless a doubt says otherwise. Forces had an SCF tolerance of 1e-6 eV an atom, which is looser than the default. Each energy had the default, and the program's search for lower electronic states. In a magnetic slab that search keeps the order of the slab's moments.", "r²SCAN+rVV10": "Converged in the same way at its own lattice constant (-2.5%), with a cutoff of 510 eV. Its points began at RPBE's, and it had no search of its own for other sites or paths.", "search": "The learned potential PET-OMat-S v1.0.0, corrected to this case's 29 RPBE points, proposed the structures. From 18 unlike places it found 4 sites and traced 6 paths between sites, and 1 exchange with one surface atom, of which DFT followed the lowest if it came within about 0.6 eV of the hops. Every energy here is DFT's, but which sites a saddle joins, and the stability of each point in other directions, rest on that corrected potential.", "left_out": "The energies have no zero-point or thermal part, and no spin–orbit coupling. The cell is neutral, and the surface has no defects but those named."}, "known_errors": ["Against 5 measured barriers along steps, r²SCAN+rVV10's median error is 35% (0.27 eV), and against 10 measured Ehrlich–Schwoebel barriers it is 0.15 eV (120% of their mean size), with 0.68 eV the worst. PBEsol's are 39% and 136%, and RPBE's 30% and 98%. Always guessing the median measured value would err by 18% and 0.05 eV (44%), so both miss our marks. It was noticed afterwards that one measured descent probably counts from a trap at the step's brink. Counted so, r²SCAN+rVV10's median error falls to 0.10 eV (85%), which still misses. Real steps have kinks, at which descent can be easier. On flat faces, mostly of metals, r²SCAN+rVV10's barriers have a median error of 26% against 87 measurements, which misses our mark of 20%.", "Against 26 measured adsorption energies of metal atoms, nearly all on metals, r²SCAN+rVV10's median error is 26% (0.53 eV; always guessing the measured median gives 15%), and it binds too strongly in 21. That misses our mark of 10%.", "A harder search from other starts, begun on another potential, was made for 7 random cases of this sort (1 slower one had not ended, and may do worse). It changed none of 27 barriers by over 0.03 eV, and 1 more had a value in only one of the searches. Rearranged structures are only met by chance, and it met one over 0.1 eV below the usual search's lowest in none of those cases.", "In 4 random cases at steps, one more layer with a finer k-mesh and more vacuum changed barriers by a mean of 0.02 eV (4% of their mean size) and at most 0.05 eV, and adsorption energies by a mean of 0.01 eV (1% or less of their mean size) and at most 0.01 eV. It changed one case's Ehrlich–Schwoebel barriers by more, from +0.09 to -0.06 eV by a hop, and from -0.07 to -0.16 by exchange. Wider terraces weren't tried. "], "meanings": "An adsorption energy is from the clean slab and the free atom, and is negative where the atom binds. The terrace's hop runs along the step, between the first and second rows behind the edge's own. A barrier for descending counts from the lowest site at the brink, or from the terrace's if the brink has none. An Ehrlich–Schwoebel barrier is the descent's saddle less that of the terrace's hop. In an exchange the adatom takes the place of an atom of the edge, and pushes it out to the step's foot. Exchange on the terrace and along the foot isn't covered, though on some (100) faces it is the terrace's easier move.", "energies_eV": {"barrier for hopping on the terrace": {"RPBE": 0.476, "r²SCAN+rVV10": 0.495}, "barrier for hopping along the step's foot": {"RPBE": 0.293, "r²SCAN+rVV10": 0.365}, "barrier for descending by a hop": {"RPBE": 0.804, "r²SCAN+rVV10": 1.004}, "Ehrlich–Schwoebel barrier, by a hop": {"RPBE": 0.388, "r²SCAN+rVV10": 0.726}, "barrier for descending by exchange": {"RPBE": 0.811, "r²SCAN+rVV10": 0.938}, "Ehrlich–Schwoebel barrier, by exchange": {"RPBE": 0.395, "r²SCAN+rVV10": 0.66}, "energy at the step's foot, from the terrace": {"RPBE": -0.427, "r²SCAN+rVV10": -0.391}, "adsorption energy at the step's foot": {"RPBE": -3.576, "r²SCAN+rVV10": -4.21}}, "rates_per_second": {"about": "At 25, 100, 250 and 400 °C, for crossing one copy of that saddle from the site that its barrier counts from, by transition-state theory with no tunnelling or recrossing. Every method takes RPBE's prefactors, which treat the adatom alone, on a held slab, as a quantum harmonic oscillator. The prefactors haven't been checked against measurements, and an error of 0.1 eV in a barrier changes a rate 49-fold at 25 °C and 5.6-fold at 400 °C.", "hopping on the terrace": {"prefactor": "3.2e12, 3.2e12, 3.2e12, 3.2e12 (from vibrations of 3.3, 3.3 and 5.4 THz at the site, and 3.2 and 5.8 THz across the saddle)", "RPBE": "2.9e4, 1.2e6, 8.3e7, 8.7e8", "r²SCAN+rVV10": "1.4e4, 6.6e5, 5.4e7, 6.3e8"}, "hopping along the step's foot": {"prefactor": "3.2e12, 3.2e12, 3.1e12, 3.1e12 (from vibrations of 3.0, 3.9 and 5.3 THz at the site, and 3.4 and 5.8 THz across the saddle)", "RPBE": "3.5e7, 3.5e8, 4.7e9, 2.0e10", "r²SCAN+rVV10": "2.1e6, 3.7e7, 9.6e8, 5.8e9"}, "descending by a hop": {"prefactor": "3.7e12, 3.7e12, 3.6e12, 3.6e12 (from vibrations of 3.3, 3.3 and 5.4 THz at the site, and 2.9 and 5.5 THz across the saddle)", "RPBE": "9.4e-2, 5.1e1, 6.6e4, 3.5e6", "r²SCAN+rVV10": "3.9e-5, 1.0e-1, 7.8e2, 1.1e5"}, "descending by exchange": {"prefactor": "3.2e12, 3.2e12, 3.2e12, 3.2e12 (assumed to be that for hopping on the terrace, so these rates may be tenfold off or more)", "RPBE": "6.3e-2, 3.6e1, 4.9e4, 2.7e6", "r²SCAN+rVV10": "4.5e-4, 6.9e-1, 2.9e3, 3.0e5"}}, "sites_and_saddles_in_RPBE": {"terrace site": {"nearest_neighbours_A": "2 Ni at 2.46, 2 Ni at 2.47", "distance_beyond_the_edge's_row_A": -3.71, "height_over_the_edge's_row_A": 1.77, "most_displaced_atom_of_the_slab": "Ni, by 0.03 Å", "adatom's_Bader_charge_e": 0.49, "adatom's_Hirshfeld_moment_muB_along_the_top_layer's": 4.22, "change_in_the_work_function_eV": -0.42, "atoms_around_the_adatom_A": "Mn 0.00 0.00 0.00; Ni 1.26 1.49 -1.49; Ni -1.27 1.49 -1.49; Ni 1.26 -1.00 -1.87; Ni -1.27 -1.00 -1.87; Ni 0.00 0.51 -3.39"}, "saddle on the terrace": {"energy_over_the_terrace_site_eV": 0.476, "nearest_neighbours_A": "1 Ni at 2.33, 1 Ni at 2.34", "distance_beyond_the_edge's_row_A": -3.71, "height_over_the_edge's_row_A": 1.95, "most_displaced_atom_of_the_slab": "Ni, by 0.06 Å", "adatom's_Bader_charge_e": 0.49, "adatom's_Hirshfeld_moment_muB_along_the_top_layer's": 4.43, "change_in_the_work_function_eV": -0.51, "adatom's_rough_share_of_the_motion_along_the_path": 0.96, "atoms_around_the_adatom_A": "Mn 0.00 0.00 0.00; Ni 0.00 1.56 -1.73; Ni 0.00 -0.99 -2.12; Ni 2.48 1.50 -1.66; Ni -2.48 1.50 -1.66; Ni -2.48 -0.95 -2.03; Ni 2.48 -0.96 -2.03; Ni 1.27 0.54 -3.59; Ni -1.27 0.54 -3.59; Ni 0.00 3.97 -1.36"}, "site at the brink": {"energy_over_the_terrace_site_eV": 0.059, "nearest_neighbours_A": "2 Ni at 2.46, 2 Ni at 2.48", "distance_beyond_the_edge's_row_A": -1.23, "height_over_the_edge's_row_A": 1.75, "most_displaced_atom_of_the_slab": "Ni, by 0.02 Å", "adatom's_Bader_charge_e": 0.47, "adatom's_Hirshfeld_moment_muB_along_the_top_layer's": 4.23, "change_in_the_work_function_eV": -0.44, "atoms_around_the_adatom_A": "Mn 0.00 0.00 0.00; Ni 1.27 -0.97 -1.87; Ni -1.27 -0.97 -1.87; Ni 1.26 1.50 -1.53; Ni -1.26 1.50 -1.53; Ni 0.00 0.54 -3.38"}, "saddle of the descent by a hop": {"energy_over_the_terrace_site_eV": 0.863, "nearest_neighbours_A": "2 Ni at 2.35", "distance_beyond_the_edge's_row_A": 0.66, "height_over_the_edge's_row_A": 1.85, "most_displaced_atom_of_the_slab": "Ni, by 0.03 Å", "adatom's_Bader_charge_e": 0.45, "adatom's_Hirshfeld_moment_muB_along_the_top_layer's": 4.53, "change_in_the_work_function_eV": -0.6, "adatom's_rough_share_of_the_motion_along_the_path": 0.98, "atoms_around_the_adatom_A": "Mn 0.00 0.00 0.00; Ni 1.28 -0.35 -1.94; Ni -1.28 -0.35 -1.94; Ni 0.00 1.23 -3.29; Ni -1.26 -2.80 -2.26; Ni 1.26 -2.80 -2.26; Ni 0.00 -1.32 -3.80"}, "saddle of the descent by exchange": {"energy_over_the_terrace_site_eV": 0.87, "nearest_neighbours_A": "1 Ni at 2.30, 1 Ni at 2.36, 1 Ni at 2.47, 1 Ni at 2.65", "distance_beyond_the_edge's_row_A": -0.92, "height_over_the_edge's_row_A": 1.33, "most_displaced_atom_of_the_slab": "Ni, by 1.08 Å, with its neighbours 2 Ni at 2.34, 1 Mn at 2.36, 1 Ni at 2.58 Å", "adatom's_Bader_charge_e": 0.49, "adatom's_Hirshfeld_moment_muB_along_the_top_layer's": 4.07, "change_in_the_work_function_eV": -0.28, "adatom's_rough_share_of_the_motion_along_the_path": 0.44, "atoms_around_the_adatom_A": "Mn 0.00 0.00 0.00; Ni -0.74 -1.52 -1.56; Ni -0.67 2.13 -0.79; Ni 1.83 1.21 -1.13; Ni 1.79 -1.30 -1.46; Ni 0.54 0.18 -2.93; Ni -3.04 1.17 -1.13; Ni -1.91 0.17 -2.98; Ni -3.19 -1.32 -1.50; Ni 0.62 2.69 -2.66; Ni 0.59 -2.33 -3.41"}, "site at the step's foot": {"energy_over_the_terrace_site_eV": -0.427, "nearest_neighbours_A": "1 Ni at 2.47, 1 Ni at 2.48, 1 Ni at 2.53, 1 Ni at 2.54, 1 Ni at 2.55", "distance_beyond_the_edge's_row_A": 2.53, "height_over_the_edge's_row_A": 0.12, "most_displaced_atom_of_the_slab": "Ni, by 0.03 Å", "adatom's_Bader_charge_e": 0.54, "adatom's_Hirshfeld_moment_muB_along_the_top_layer's": 4.17, "change_in_the_work_function_eV": -0.24, "atoms_around_the_adatom_A": "Mn 0.00 0.00 0.00; Ni 1.27 -0.91 -1.91; Ni -1.29 -0.91 -1.91; Ni -0.01 -2.48 -0.49; Ni 1.25 1.56 -1.58; Ni -1.26 1.56 -1.58; Ni -0.01 0.58 -3.49; Ni 2.50 -2.47 -0.49; Ni -2.51 -2.47 -0.49"}, "saddle along the step's foot": {"energy_over_the_terrace_site_eV": -0.134, "nearest_neighbours_A": "1 Ni at 2.34, 1 Ni at 2.50, 1 Ni at 2.62, 1 Ni at 2.63", "distance_beyond_the_edge's_row_A": 2.34, "height_over_the_edge's_row_A": 0.33, "most_displaced_atom_of_the_slab": "Ni, by 0.15 Å", "adatom's_Bader_charge_e": 0.55, "adatom's_Hirshfeld_moment_muB_along_the_top_layer's": 4.27, "change_in_the_work_function_eV": -0.26, "adatom's_rough_share_of_the_motion_along_the_path": 0.95, "atoms_around_the_adatom_A": "Mn 0.00 0.00 0.00; Ni -0.01 -0.72 -2.23; Ni -0.01 1.76 -1.78; Ni 1.23 -2.22 -0.66; Ni -1.24 -2.22 -0.66; Ni 2.50 -0.66 -2.05; Ni -2.51 -0.66 -2.05; Ni 2.49 1.78 -1.76; Ni -2.50 1.78 -1.76; Ni 1.26 0.81 -3.69; Ni -1.27 0.81 -3.69; Ni -0.01 -3.21 -2.54"}}, "clean_surface": {"work_function_eV": {"RPBE": 4.63, "r²SCAN+rVV10": 4.88}, "largest_Hirshfeld_moment_of_an_atom_muB": {"RPBE": 0.78, "r²SCAN+rVV10": 0.92}}, "free_atom": {"moment_muB": {"RPBE": 5.0, "r²SCAN+rVV10": 5.0}}, "run_times": ["r²SCAN+rVV10 relaxation of a bulk metal in the DFT code (1 atoms): 9 s on 8 vCPUs (AMD EPYC).", "r²SCAN+rVV10 relaxation of a clean slab (80 atoms): 1,338 s on 16 vCPUs (Intel Xeon).", "RPBE relaxation of a bulk metal in the DFT code (1 atoms): 8 s on 8 vCPUs (AMD EPYC).", "RPBE relaxation of a clean slab, 2 runs (80 atoms): 109 to 387 s each on 16 vCPUs (Intel Xeon 6975P-C).", "search for sites and paths on the learned potential PET-OMat-S v1.0.0 (81 atoms): 125 s on 8 vCPUs (AMD EPYC).", "RPBE single points that steer the search in the DFT code, 4 runs (81 atoms): 21 to 38 s each on one H100.", "search for sites and paths on the learned potential PET-OMat-S v1.0.0, corrected to the DFT points so far, 2 runs (81 atoms): 165 to 231 s each on 8 vCPUs (AMD EPYC, Intel Xeon).", "RPBE points that settle a minimum, and its search for lower states, in the DFT code, 3 runs (81 atoms): 29 to 38 s each on one H100.", "RPBE points that settle a saddle, and its search for lower states, in the DFT code, 4 runs (81 atoms): 36 to 74 s each on one H100.", "RPBE single point of a clean slab, with the search for lower states, in the DFT code (80 atoms): 491 s on 16 vCPUs (AMD EPYC 9755).", "RPBE states of a free atom in the DFT code (1 atoms): 13 s on 8 vCPUs (AMD EPYC).", "RPBE single points for the adatom's vibrations in the DFT code, 6 runs (81 atoms): 29 to 32 s each on one H100.", "r²SCAN+rVV10 single point of a clean slab, with the search for lower states, in the DFT code (80 atoms): 1,713 s on 16 vCPUs (Intel Xeon).", "r²SCAN+rVV10 states of a free atom in the DFT code (1 atoms): 39 s on 8 vCPUs (AMD EPYC).", "r²SCAN+rVV10 points that settle a minimum, and its search for lower states, in the DFT code, 3 runs (81 atoms): 55 to 72 s each on one H100.", "r²SCAN+rVV10 points that settle a saddle, and its search for lower states, in the DFT code, 4 runs (81 atoms): 65 to 96 s each on one H100."]}